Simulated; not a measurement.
{"formula": "La3Ir4Zn4", "space_group": "Immm", "property": "relaxed structure and formation energy", "method": {"name": "r²SCAN", "program": "our DFT code", "known_error": "On alloys and other crystals with few anions or none in our tests, it missed measured formation enthalpies by 0.05 eV per atom and volumes by 1.5% on average. Its competing phases and elements may have used any of our builds. Put on one zero, their energies agreed within 0.13 meV per atom in nine of ten, but about one magnetic run in fifty ended in another state."}, "notes": ["A learned potential took the relaxation's first steps, and DFT finished it. No distortion of lower symmetry was looked for, except any that an order of spins or orbitals brings, so the crystal may be unstable against one.", "The values with spin–orbit coupling rest on a further run, with no atom moved. All the others leave it out. In our tests on six compounds, our DFT code and VASP differed by 0.01 eV per atom on average in the coupling's effect on the formation energy.", "The hull is built from a list of measured and predicted phases of these elements, in the same method. Most of those were relaxed by a learned potential and then loosely by DFT, which in a few left the potential's cell as it was.", "In our tests the cohesive energies of 22 transition metals missed by 0.4 eV per atom on average, and a compound carries its elements' errors in proportion.", "The states at the Fermi level are averaged over about 0.1 eV.", "A label such as La1 counts that element's sites, in the structure's order.", "The formation energy is relative to double hcp La, fcc Ir and hcp Zn.", "Our list of phases has no other structure of this formula, so none was compared."], "values": {"formation_energy_eV_per_atom": -0.587, "energy_above_hull_meV_per_atom": 62, "cohesive_energy_eV_per_atom": 4.78, "band_gap_eV": 0.0, "states_at_fermi_level_per_eV_per_atom": 0.38, "unenhanced_sommerfeld_coefficient_mJ_per_K2_per_mol_of_atoms": 0.89, "density_g_per_cm3": 11.08, "volume_Å3_per_atom": 19.72, "magnetic_order": "none", "formation_energy_with_spin_orbit_eV_per_atom": -0.565, "band_gap_with_spin_orbit_eV": 0.0, "states_at_fermi_level_with_spin_orbit_per_eV_per_atom": 0.42, "dimensions_of_bonding": 3, "is_polar": false, "nearest_neighbours_Å": {"Ir–Ir": 2.6, "Ir–Zn": 2.6, "La–Ir": 3.03}, "neighbours": {"La1": "6 Ir (2 at 3.09 and 4 at 3.13 Å) and 8 Zn at 3.49 Å", "La2": "6 Ir (2 at 3.03 and 4 at 3.09 Å), 6 Zn (4 at 3.14 and 2 at 3.15 Å) and 1 La at 3.70 Å", "Ir1": "1 Ir at 2.60 Å, 2 Zn at 2.60 Å and 6 La (4 at 3.09 and 2 at 3.13 Å)", "Ir2": "6 Zn (4 at 2.60 and 2 at 2.77 Å) and 3 La (2 at 3.03 and 1 at 3.09 Å)", "Zn": "4 Ir (3 at 2.60 and 1 at 2.77 Å), 1 Zn at 2.71 Å and 5 La (2 at 3.14, 1 at 3.15 and 2 at 3.49 Å) [2 more Zn at 3.23 Å]"}, "lowest_mixture_of_other_formulas": [{"formula": "LaIrZn", "space_group": "Pnma", "share_of_atoms": 0.545, "formation_energy_eV_per_atom": -0.681, "structure_is_by_analogy": true}, {"formula": "LaIr2Zn3", "space_group": "P6/mmm", "share_of_atoms": 0.364, "formation_energy_eV_per_atom": -0.569, "structure_is_from": "Alexandria"}, {"formula": "LaIr2", "space_group": "Fd-3m", "share_of_atoms": 0.091, "formation_energy_eV_per_atom": -0.781, "structure_is_from": "the Materials Project"}], "energy_above_that_mixture_meV_per_atom": 62}, "structure": {"cell": {"a": 4.222, "b": 7.222, "c": 14.228}, "sites": [["La", "2a", 0, 0, 0], ["La", "4j", 0.5, 0, 0.37], ["Ir", "4h", 0, 0.18, 0.5], ["Ir", "4i", 0, 0, 0.2174], ["Zn", "8l", 0, 0.3124, 0.3297]], "relaxed_in": "r²SCAN", "before_relaxation": {"source": "a calculated one from the Alexandria database", "space_group": "Immm", "cell": {"a": 4.248, "b": 7.281, "c": 14.319}, "sites": [["La", "2a", 0, 0, 0], ["La", "4j", 0.5, 0, 0.3708], ["Ir", "4h", 0, 0.1812, 0.5], ["Ir", "4i", 0, 0, 0.2183], ["Zn", "8l", 0, 0.3114, 0.3294]]}}, "notes_on_the_results": {"notes": ["No lower state came from starting with parallel spins."]}, "run_times": {"relaxation_and_ground_state": ["The learned potential PET-MAD, first guess at the structure, which DFT may not use (11 atoms): 9 s on 4 vCPUs (Intel Xeon).", "Our DFT code, r²SCAN single point, 5 runs (11 atoms): from 12 s (160 k-points, light settings) to 27 s (432 k-points) on 4 vCPUs (AMD EPYC), summing to 1.7 min.", "Our DFT code, r²SCAN relaxation (11 atoms, 192 k-points, 7 steps): 18 s on 16 vCPUs (AMD EPYC).", "Our DFT code, r²SCAN single point with band energies (11 atoms, 192 k-points, bands at 171 k-points): 17 s on 16 vCPUs (AMD EPYC).", "Our DFT code, r²SCAN single point with density of states (11 atoms, 80 k-points, 640-point k-mesh for the density of states): 12 s on 16 vCPUs (AMD EPYC).", "Our DFT code, r²SCAN+SOC single point with density of states (11 atoms, 80 k-points, 640-point k-mesh for the density of states): 31 s on 16 vCPUs (AMD EPYC).", "Together these used 28 vCPU-minutes."]}}